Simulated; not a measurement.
{"formula": "La3AcO4Cl4", "space_group": "Pmm2", "property": "band gap", "method": {"name": "HSE06, without phonons or spin–orbit coupling, but for the values that name the coupling", "program": "dft", "known_error": "In our tests on crystals other than halides to which it gave 4 to 6 eV, HSE06 missed 14 measured band gaps by 0.4 eV on average, nearly always too narrow, and 28 edges of absorption by as much, either way."}, "notes": ["The change that spin–orbit coupling makes to the gap is from HSE06 made self-consistent with it.", "Coordinates of k are in the reciprocal axes of the conventional cell."], "values": {"band_gap_eV": 5.73, "gap_type": "direct", "valence_top_at": "Γ", "conduction_bottom_at": "Γ", "least_direct_gap_eV": 5.73, "band_gap_with_spin_orbit_eV": 5.66, "least_direct_gap_with_spin_orbit_eV": 5.66}, "structure": {"cell": {"a": 4.156, "b": 8.301, "c": 7.007}, "sites": [["La", "1a", 0, 0, 0], ["La", "2h", 0.5, 0.2485, 0.3427], ["Ac", "1b", 0, 0.5, 0.9859], ["O", "1c", 0.5, 0, 0.1703], ["O", "1d", 0.5, 0.5, 0.1745], ["O", "2g", 0, 0.2453, 0.1723], ["Cl", "1a", 0, 0, 0.5389], ["Cl", "1b", 0, 0.5, 0.5326], ["Cl", "2h", 0.5, 0.2464, 0.7997]], "relaxed_in": "r²SCAN", "starting_structure": "a calculated one, made by putting other elements into a structure from the Materials Project or the Crystallography Open Database and relaxing it with the learned potential PET-OMat"}, "ground_state": {"method": "r²SCAN", "program": "dft", "energy_above_hull_meV_per_atom": 3, "band_gap_eV": 4.6, "band_gap_with_spin_orbit_eV": 4.57, "magnetic_order": "none"}, "notes_on_the_results": {"notes": ["The valence bands are as high at the zone-boundary point k = (0, 0.5, 0.5), to within 0.01 eV."]}, "run_times": {"this_property": ["HSE06 single point with band energies, 2 runs (12 atoms): 21 s (16 k-points, bands at 2 k-points) and 31 s (45 k-points, bands at 9 k-points) on 16 vCPUs (Intel Xeon).", "HSE06+SOC single point with band energies (12 atoms, 16 k-points, bands at 2 k-points): 6.3 min on 32 vCPUs (Intel Xeon).", "Together these used 3.6 vCPU-hours."]}}